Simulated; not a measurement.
{"formula": "CsYTe3O8", "space_group": "R-3", "property": "relaxed structure and ground state", "method": {"name": "B3LYP", "program": "dft", "in_general": "The crystal is relaxed with density functional theory in a plane-wave PAW code, using B3LYP, a hybrid functional that was fitted to molecules, with a fifth of exact exchange, with spin. DFT starts from a learned potential's guess (PET-MAD or PET-OMat) where that lies near the starting structure, and from the starting structure too where the guess goes far. A few collinear magnetic orders are tried wherever a moment survives, and the relaxation keeps the starting symmetry unless such an order lowers it. All this is at 0 K, for perfectly ordered crystals, without zero-point energy, spin–orbit coupling, a Hubbard U or long-range dispersion forces. Here r²SCAN relaxes each crystal first and searches its magnetic orders. B3LYP then relaxes it again on a coarser k-mesh, and its energy is corrected to the usual mesh by the change that r²SCAN shows between the two. In HSE06, where we tested it, that leaves an error of about 2 meV per atom in an insulator, and up to 20 in a metal. Where both functionals give a crystal no moments and a gap of over 0.15 eV, and r²SCAN shows that the coarser mesh displaces its structure, that is corrected in the same way."}, "values": {"volume_Å3_per_atom": 18.39, "density_g_per_cm3": 5.09, "formation_energy_eV_per_atom": -1.745, "band_gap_eV": 5.08, "least_direct_gap_eV": 5.13, "magnetic_order": "none"}, "structure": {"cell": {"a": 7.455, "c": 29.798}, "sites": [["Cs", "6c", 0, 0, 0.143], ["Y", "3a", 0, 0, 0], ["Y", "3b", 0, 0, 0.5], ["Te", "18f", 0, 0.4863, 0.938], ["O", "6c", 0, 0, 0.2605], ["O", "6c", 0, 0, 0.3857], ["O", "18f", 0.0082, 0.2471, 0.9527], ["O", "18f", 0.0438, 0.5521, 0.1235]], "relaxed_in": "B3LYP", "starting_structure": "a measured one from the Crystallography Open Database", "before_relaxation": {"space_group": "R-3", "cell": {"a": 7.377, "c": 28.933}, "sites": [["Cs", "6c", 0, 0, 0.1426], ["Y", "3a", 0, 0, 0], ["Y", "3b", 0, 0, 0.5], ["Te", "18f", 0.0017, 0.4951, 0.94], ["O", "6c", 0, 0, 0.2593], ["O", "6c", 0, 0, 0.3819], ["O", "18f", 0.0063, 0.2477, 0.9513], ["O", "18f", 0.0424, 0.5274, 0.1228]]}}, "measured": ["Measured at 298 K: a = 7.377 Å and c = 28.933 Å (Kim et al., Inorganic Chemistry, 2014; COD 4341956). The relaxed volume is 5.2% larger. In the measured cell, the relaxed fractional coordinates put every atom within 0.18 Å of its measured place."], "notes_on_the_results": {"notes": ["Relaxed CsYTe₃O₈: space group R-3, 26 atoms in the primitive cell, 18.39 Å³ per atom, 5.09 g/cm³", "Neighbours: Cs has 10 O at 3.15 to 3.56 Å [3 more O at 4.00 Å]. Y1 and Y2 have 6 O at 2.28 to 2.30 Å [YO₆ octahedron, angles 86 to 94°]. Te has 4 O (2 at 1.86 to 1.87 and 2 at 2.17 to 2.18 Å, the nearest two 100° apart). O1 has 3 Te at 2.18 Å and 1 Cs at 3.50 Å. O2 has 3 Te at 2.17 Å. O3 has 1 Te at 1.87 Å, 1 Y at 2.30 Å and 1 Cs at 3.38 Å. O4 has 1 Te at 1.86 Å, 1 Y at 2.28 Å and 2 Cs at 3.15 and 3.56 Å.", "Formation energy: −1.745 eV per atom, from bcc Cs (space group Im-3m), hcp Y (space group P6_3/mmc, antiferromagnetic in the lowest state that our search found in B3LYP, unlike the real metal), trigonal Te (space group P3_121) and O₂ molecules.", "Magnetism: no moments.", "r²SCAN had relaxed the crystal to 17.44 Å³ per atom.", "Band gap (B3LYP): 5.08 eV, indirect, from a point near k = (0.05, 0.29, 0.33) to Γ. The least direct gap is 5.13 eV, at Γ. On this structure r²SCAN's gap is 3.88 eV, and its least direct gap is 3.95 eV. Here k is in the reciprocal axes of the conventional cell."]}, "run_times": {"this_calculation": ["r²SCAN single point, 2 runs (26 atoms): 5 s (16 k-points) and 13 s (25 k-points, spin-polarised) on 4 vCPUs (AMD EPYC).", "r²SCAN single point, 2 runs (26 atoms, 81 k-points): 5 to 9 s each on 16 vCPUs (AMD EPYC).", "r²SCAN relaxation (26 atoms, 25 k-points, 6 steps): 6 s on 16 vCPUs (AMD EPYC).", "B3LYP relaxation (26 atoms, 16 k-points, 7 steps): 93 s on 16 vCPUs (AMD EPYC).", "r²SCAN single point with band energies, 3 runs (26 atoms, 25 k-points): from 5 s (bands at 15 k-points) to 16 s (bands at 49 k-points) on 16 vCPUs (AMD EPYC), summing to 30 s.", "B3LYP single point with band energies (26 atoms, 16 k-points, bands at 3 k-points): 26 s on 16 vCPUs (AMD EPYC).", "Together these used 46 vCPU-minutes."]}}